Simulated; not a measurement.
{"material": "AlN with Ca on 4.17% of the cation sites and V on 2.08% of the cation sites, stress-free", "series": ["AlN with 2 X on cation sites and 1 V on cation sites, in a cell of 48 formula units, stress-free: the element X changes", "AlN with 2 Ca on cation sites and 1 X on cation sites, in a cell of 48 formula units, stress-free: the element X changes", "AlN with 2n Ca on cation sites and n V on cation sites, in a cell of 48 formula units, stress-free: the number n changes"], "method": "Plane-wave PAW DFT in our DFT code, with static nuclei, in a neutral periodic cell of 48 formula units, Al45Ca2VN48. Structures were searched with the learned potential PET-MAD, which also proposed the steps, and relaxed on r²SCAN+rVV10's forces at the k-point (¼, ¼, ¼). Values in r²SCAN, PBEsol and LDA are each relaxed again in that functional, on its own lattice, and HSE06's are single points on the r²SCAN+rVV10 structures. Energies, gaps and charges are taken on four k-points that include Γ, after a search for lower electronic states, which also tries spin in the main method, and in the others if the gap is narrow. A gap is between the last filled and the first empty level there, a defect's included. The smooth cutoff is centred at 570 eV, or 510 eV in HSE06. The cell's size and c/a are free, and it keeps its hexagonal shape. The cations are in one fixed quasi-random arrangement. Coordinations are Hoppe's effective ones, with their weighted bond lengths. The dopants' and vacancies' sites aren't searched again in the reversed state, so it can differ in energy. Uniform reversal is a climbing elastic band on which the columns of atoms along c are held in step. The atoms are otherwise free. A barrier is its top over the starting state. That top wasn't tested for a second unstable direction, so a lower way may lie beside it. The polarisation is half the charge that a reversal moves along c, by Berry phases. Those phases, and the images' and the reversed state's energies, are at (¼, ¼, ¼). The steepest slope is the field along c at which the band's own path would run downhill throughout. Nothing is relaxed in a field, so it only estimates the intrinsic coercive field. Real films switch by nuclei and moving walls, at lower fields. The free path holds no atoms, and its barrier depends on the cell's size. It was searched with PET-MAD, on which its way between the saddles rests. The other methods have only the saddle that is highest in the main one.", "known_errors": ["The checks against measurements give mean differences, for r²SCAN+rVV10 unless another method is named. Our marks were set beforehand. A value's is in brackets, and changes between compositions or stresses have to be within 50% of their size, with 80% going the right way.", "The polarisation, against the remanent one of AlScN, AlBN, AlYN, AlGdN, GaScN and ZnMgO films: 7% off on 15 values (mark 10%); the changes are 37% off; 6 of 6 go the right way. This met our marks.", "The steepest slope of a uniform reversal's energy against its polarisation, in stress-free cells, against alloy films' coercive fields: 4.0 times as large on 9 values (mark 50%). This missed our marks. In clamped AlScN it's 6 times. Films switch by nuclei and moving walls.", "That slope's relative changes, against those of coercive fields: the changes are 39% off; 12 of 14 go the right way. This met our marks.", "Barriers have no measured values. Other dopants weren't checked, nor the effects of vacancies.", "VASP's r²SCAN+rVV10 differs by 1% on 6 barriers (of 228 meV per formula unit on average).", "In undoped crystals, on 24 barriers (of 409 meV per formula unit on average), the differences from the RPA are 3% for r²SCAN+rVV10, 4% for r²SCAN, 8% for PBEsol, 4% for LDA and 2% for HSE06.", "The free path is searched twice, the second time harder, and the lower sound one is kept. ", "Our DFT code warns that the Berry phases' mesh is coarse, but 2×2×4 k-points changed 7 polarisations by 0.2% at most.", "Another quasi-random arrangement of the dopants changed 12 uniform barriers by 4% on average, and 19 meV per formula unit at most."], "starting_state": {"r²SCAN+rVV10": {"a_A": 3.134, "c_A": 5.0, "c_over_a": 1.595, "mean_u": 0.3826, "least_and_most_buckling_of_a_column_A": [0.39, 0.64], "volume_per_cation_site_A3": 21.27, "by_element": {"Al": {"coordination": 4.0, "bond_A": 1.892, "bader_charge_e": 2.5}, "Ca": {"coordination": 4.0, "bond_A": 2.219, "bader_charge_e": 1.42}, "V": {"coordination": 4.0, "bond_A": 1.825, "bader_charge_e": 2.02}, "N": {"coordination": 3.9, "bond_A": 1.893, "bader_charge_e": -2.44}}}, "gap_eV": {"r²SCAN+rVV10": 1.48, "HSE06": 2.52}}, "uniform_reversal": {"by the layered hexagonal structure": {"motion": "Each buckled layer flattens, and buckles the other way.", "barrier_meV_per_formula_unit": {"r²SCAN+rVV10": 206.7, "r²SCAN": 215.7, "PBEsol": 172.0, "LDA": 169.8, "HSE06": 206.0}, "polarisation_uC_per_cm2": {"r²SCAN+rVV10": 131.9, "r²SCAN": 131.7, "PBEsol": 130.7, "LDA": 132.8}, "steepest_slope_as_a_field_there_and_back_MV_per_cm": {"r²SCAN+rVV10": [28.8, 28.9], "r²SCAN": [29.6, 29.6], "PBEsol": [24.6, 24.7], "LDA": [24.8, 25.0]}, "reversed_state's_energy_meV_per_formula_unit": {"r²SCAN+rVV10": 0.8, "r²SCAN": 0.7, "PBEsol": 0.7, "LDA": 0.8}, "r²SCAN+rVV10": {"anions'_mean_travel_against_the_cations_A": 1.174, "effective_charge_of_an_anion_over_that_travel_e": -2.98, "images": {"charge_switched_uC_per_cm2": [0.0, 8.0, 20.3, 38.5, 64.1, 97.7, 133.7, 166.9, 200.1, 226.0, 243.9, 255.8, 263.7], "energy_meV_per_formula_unit": [0.0, 16.5, 62.3, 125.9, 183.6, 205.7, 200.7, 206.6, 184.6, 125.3, 61.8, 17.2, 0.8], "largest_force_left_eV_per_A": 0.07}}, "top": {"r²SCAN+rVV10": {"a_A": 3.294, "c_A": 4.279, "c_over_a": 1.299, "mean_u": 0.5289, "least_and_most_buckling_of_a_column_A": [-0.14, -0.08], "volume_per_cation_site_A3": 20.11, "by_element": {"Al": {"coordination": 4.3, "bond_A": 1.931, "bader_charge_e": 2.52}, "Ca": {"coordination": 4.8, "bond_A": 2.203, "bader_charge_e": 1.38}, "V": {"coordination": 4.2, "bond_A": 1.869, "bader_charge_e": 2.03}, "N": {"coordination": 4.2, "bond_A": 1.933, "bader_charge_e": -2.46}}}, "gap_eV": {"r²SCAN+rVV10": 0.81, "HSE06": 1.69}}}}, "lowest_free_path_found": {"search": "PET-MAD relaxed 10 paths, towards 1 reversed state. The one that was kept, by its r²SCAN+rVV10 top, began as the route by the layered hexagonal structure, taken by single columns. It has 22 high summits in PET-MAD, of which r²SCAN+rVV10 refined 1.", "barrier_meV_per_formula_unit": {"r²SCAN+rVV10": 85.6, "r²SCAN": 81.5, "PBEsol": 83.6, "LDA": 87.6, "HSE06": 81.4}, "r²SCAN+rVV10": {"barrier_eV_per_cell": 4.11, "barrier_over_the_lowest_uniform_one": 0.41, "columns_at_the_top": {"under a fifth of the way": 10, "on their way": 1, "over four fifths of the way": 13}}, "top": {"r²SCAN+rVV10": {"a_A": 3.139, "c_A": 5.095, "c_over_a": 1.623, "mean_u": 0.5151, "least_and_most_buckling_of_a_column_A": [-0.68, 0.67], "volume_per_cation_site_A3": 21.74, "by_element": {"Al": {"coordination": 3.9, "bond_A": 1.887, "bader_charge_e": 2.5}, "Ca": {"coordination": 4.0, "bond_A": 2.217, "bader_charge_e": 1.44}, "V": {"coordination": 4.0, "bond_A": 1.822, "bader_charge_e": 2.02}, "N": {"coordination": 3.8, "bond_A": 1.888, "bader_charge_e": -2.44}}}, "gap_eV": {"r²SCAN+rVV10": 1.6, "HSE06": 2.57}}}, "changes": {"from": "AlN, stress-free", "the barrier to uniform reversal by the layered hexagonal structure, in meV per formula unit": {"r²SCAN+rVV10": -19.5, "r²SCAN": -19.1, "PBEsol": -22.5, "LDA": -24.3, "HSE06": -17.6, "methods_agree_on_the_sign": "yes"}, "the barrier on the lowest free path found, in meV per formula unit": {"r²SCAN+rVV10": -9.4, "r²SCAN": -9.9, "PBEsol": -8.9, "LDA": -8.4, "HSE06": -10.6, "methods_agree_on_the_sign": "yes"}, "the polarisation that reverses by the layered hexagonal structure, in μC/cm²": {"r²SCAN+rVV10": -3.1, "r²SCAN": -3.0, "PBEsol": -3.1, "LDA": -3.2, "methods_agree_on_the_sign": "yes"}}, "r²SCAN+rVV10_structure_at_the_top_by_the_layered_hexagonal_structure": {"cell_A": [[9.883, 0.0, 0.0], [0.0, 11.412, 0.0], [0.0, 0.0, 8.558]], "fractional_positions": {"Al": "0.9993 0.0012 0.9662; 0.1662 0.2514 0.9649; 0.0000 0.1682 0.2113; 0.1652 0.4167 0.2131; 0.9973 0.0015 0.4606; 0.1649 0.2550 0.4623; 0.0007 0.1679 0.7157; 0.1615 0.4180 0.7136; 0.9983 0.4987 0.9657; 0.1653 0.7505 0.9662; 0.0003 0.6639 0.2122; 0.1636 0.9160 0.2115; 0.9985 0.4995 0.4606; 0.1606 0.7482 0.4606; 0.0014 0.6639 0.7141; 0.1610 0.9153 0.7148; 0.3316 0.9989 0.9649; 0.5016 0.2454 0.9674; 0.3319 0.1683 0.2117; 0.4966 0.4170 0.2142; 0.5024 0.2515 0.4584; 0.3320 0.1655 0.7146; 0.3296 0.5033 0.9641; 0.4994 0.7489 0.9553; 0.3302 0.6658 0.2164; 0.5025 0.9169 0.2112; 0.3302 0.5011 0.4614; 0.5036 0.7465 0.4732; 0.3268 0.6700 0.7102; 0.5034 0.9166 0.7143; 0.6691 0.9982 0.9661; 0.8325 0.2494 0.9636; 0.6683 0.1657 0.2129; 0.8365 0.4142 0.2161; 0.6704 0.9982 0.4602; 0.8335 0.2476 0.4635; 0.6682 0.1610 0.7140; 0.8380 0.4157 0.7104; 0.6707 0.5007 0.9533; 0.8361 0.7521 0.9551; 0.8340 0.9191 0.2147; 0.6709 0.5012 0.4732; 0.8362 0.7522 0.4725; 0.6720 0.6701 0.7096; 0.8361 0.9197 0.7113", "Ca": "0.3326 0.9998 0.4653; 0.4968 0.4142 0.7152", "V": "0.6690 0.6666 0.2166", "N": "0.9987 0.0024 0.2245; 0.1639 0.2514 0.2259; 0.0007 0.1671 0.4789; 0.1625 0.4199 0.4752; 0.9976 0.0027 0.7317; 0.1651 0.2523 0.7304; 0.9988 0.1681 0.9773; 0.1646 0.4179 0.9808; 0.9988 0.5001 0.2262; 0.1635 0.7482 0.2251; 0.9967 0.6635 0.4768; 0.1426 0.9054 0.4793; 0.9977 0.4992 0.7297; 0.1631 0.7498 0.7311; 0.9968 0.6661 0.9789; 0.1616 0.9149 0.9782; 0.3337 0.9974 0.2092; 0.5024 0.2485 0.2219; 0.3327 0.1901 0.4780; 0.5048 0.4212 0.4562; 0.3313 0.9957 0.7416; 0.5025 0.2264 0.7354; 0.3305 0.1682 0.9804; 0.5031 0.4207 0.9914; 0.3293 0.5013 0.2275; 0.5068 0.7443 0.2289; 0.3328 0.6702 0.4717; 0.5226 0.9040 0.4791; 0.3100 0.5126 0.7296; 0.5012 0.7454 0.7264; 0.3347 0.6705 0.9842; 0.5040 0.9120 0.9776; 0.6679 0.9991 0.2247; 0.8337 0.2496 0.2297; 0.6677 0.1642 0.4748; 0.8334 0.4151 0.4720; 0.6715 0.9965 0.7313; 0.8323 0.2508 0.7265; 0.6710 0.1638 0.9814; 0.8317 0.4157 0.9841; 0.6716 0.5092 0.2288; 0.8305 0.7481 0.2305; 0.6712 0.6664 0.4745; 0.8347 0.9170 0.4732; 0.6893 0.5118 0.7273; 0.8360 0.7534 0.7244; 0.6694 0.6689 0.9824; 0.8350 0.9139 0.9825"}}, "run_times": ["one route's r²SCAN+rVV10 relaxations and elastic bands in our DFT code, with starts and steps from PET-MAD (96 atoms): 1,199 s on 8 vCPUs (Intel Xeon).", "a search for paths with PET-MAD, and its r²SCAN+rVV10 saddles in our DFT code, 2 runs (96 atoms): 1,906 to 9,421 s each on 16 vCPUs (AMD EPYC, Intel Xeon).", "r²SCAN+rVV10 single points in our DFT code, with a search for lower electronic states and Bader charges (96 atoms): 594 s on 8 vCPUs (AMD EPYC 9755).", "the phases, bands and saddle relaxed again in r²SCAN, in our DFT code, with steps from PET-MAD (96 atoms): 571 s on 8 vCPUs (Intel Xeon).", "r²SCAN single points in our DFT code, with a search for lower electronic states (96 atoms): 306 s on 8 vCPUs (Intel Xeon).", "the phases, bands and saddle relaxed again in PBEsol, in our DFT code, with steps from PET-MAD (96 atoms): 470 s on 8 vCPUs (Intel Xeon).", "PBEsol single points in our DFT code, with a search for lower electronic states (96 atoms): 308 s on 8 vCPUs (Intel Xeon).", "the phases, bands and saddle relaxed again in LDA, in our DFT code, with steps from PET-MAD (96 atoms): 444 s on 8 vCPUs (Intel Xeon).", "LDA single points in our DFT code, with a search for lower electronic states (96 atoms): 206 s on 8 vCPUs (AMD EPYC 9755).", "HSE06 single points in our DFT code, with a search for lower electronic states (96 atoms): 82 s on one H100.", "r²SCAN+rVV10 single points in our DFT code, with a search for lower electronic states and Berry phases (96 atoms): 235 s on 8 vCPUs (AMD EPYC).", "r²SCAN single points in our DFT code, with a search for lower electronic states and Berry phases (96 atoms): 254 s on 8 vCPUs (AMD EPYC).", "PBEsol single points in our DFT code, with a search for lower electronic states and Berry phases (96 atoms): 87 s on 8 vCPUs (AMD EPYC 9755).", "LDA single points in our DFT code, with a search for lower electronic states and Berry phases (96 atoms): 152 s on 8 vCPUs (Intel Xeon)."]}